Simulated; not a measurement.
{"title": "Infrared bands before and after a step. Si₂H₆(g) → Si₂H₅* + H*, at two bonded surface atoms (bare Ge and bare Ge) on otherwise H-covered Ge(110)", "sort": "dissociative adsorption", "process": "epitaxy on Ge from the vapour, or its doping, pretreatment or contamination", "equation": "Si₂H₆(g) → Si₂H₅* + H*", "surface": "H-covered Ge(110): unreconstructed. Each dangling bond bears H, except at the reacting site. The site is two bonded surface atoms (Ge and Ge), which are bare. What it costs to uncover a site isn't counted. In the equation, * marks a group on the surface.", "molecules": ["disilane"], "series": [{"series": "dissociative adsorption, as the crystal changes (reaction: Si₂H₆(g) → Si₂H₅* + H*; face: (110); cover of the other sites: H; site: two bonded surface atoms)", "what_changes": "the crystal", "here": "Ge, at two bonded surface atoms (bare Ge and bare Ge)"}, {"series": "dissociative adsorption, as the reaction changes (crystal: Ge; face: (110); cover of the other sites: H; at two bonded surface atoms (bare Ge and bare Ge))", "what_changes": "the reaction", "here": "Si₂H₆(g) → Si₂H₅* + H*"}, {"series": "dissociative adsorption, as the face changes (reaction: Si₂H₆(g) → Si₂H₅* + H*; crystal: Ge; cover of the other sites: H)", "what_changes": "the face", "here": "(110), at two bonded surface atoms (bare Ge and bare Ge)"}], "method": {"structures": "The slab has 5 atomic layers, and was built at the bulk's r²SCAN+rVV10 lattice constants. Its lowest layer is held, as is the underside's ending of H. The top's reconstruction and cover were chosen, and weren't tested against others. A learned potential (or in a few steps a rule) proposed the step's product, and r²SCAN+rVV10 in our DFT code relaxed it and the surface before the step. Lower forms may exist. The periodic cell is 12.00 by 11.31 Å at 90°, with about 10 Å of vacuum along z. For this record each method relaxed all but the 24 held atoms again, in that same cell, by our quasi-Newton optimiser on VASP's forces, to 0.015 eV/Å unless a doubt says otherwise.", "dft": "Plane-wave PAW DFT in VASP 6.6.1, with a cutoff of 520 eV, a 2×2 mesh of k-points shifted from Γ by 0.5 and 0.5 of a step, Gaussian smearing of 0.02 eV, a dipole correction, and no spin unless a note says so. The slab's Ge has no semicore shells, but for some or all of the atoms that move. A value is r²SCAN+rVV10's unless it names another method.", "vibrations": "Each method's force constants are from central differences of its forces, at ±0.03 Å, or ±0.015 Å for an H on C, N, O, F or another H. Only the atoms whose positions are listed move: the added and the reacting groups, some other groups whose bond to H the step stretches, shortens or turns, and some of the atoms that hold them. The others are held in place, and atoms that a translation of the slab relates share their constants.", "bands": "A band gathers nearby modes with one assignment, and gives their summed intensity and their mean wavenumber, weighted by the intensities of r²SCAN+rVV10's modes. Another method's modes, and those with every moving H replaced by D, are matched by overlap, and left out where that is poor. Modes under 300 cm⁻¹ aren't given, nor the slab's own, nor most that are dark because like groups move out of phase. A band's coupling is the kinetic energy that the held neighbours would have as free masses, as a share of its own. It's stated from 4%, where the band is less sure, and the band is left out from 8%, or from 30% for a ligand's own motion. Some that are given still lie among the slab's own phonons, and would mix with them.", "assignments": "Our code makes the assignments, by each bond's share of the potential energy and the bends' kinetic energies. Shares are rough for bends, and for bonds in a ring or a bridge, so a name with a share under half is unsure too. “On” lists a group's bonded neighbours, and a dash says nothing of a bond's order. Symmetric and antisymmetric compare a bridge's bonds to like atoms, and otherwise the like bonds of the atom that is named first. A force constant is the Cartesian one between the bond's two atoms, along the bond, and not a valence one.", "intensities": "An intensity is the usual double-harmonic one, per mole of cells, for only the named directions of the field. The normal one is from the slope of the whole cell's dipole, so it includes the slab's screening, and is that for a field in the vacuum. That slope is found from the forces in fields of ±0.1 V/Å. No in-plane one is given for a structure with spin, a gap under 0.5 eV or Born charges that failed our checks, where a band that looks weak may be strong for a field along the surface.", "anharmonicity": "“With anharmonicity” is an estimate for stretches of H, which takes each bond as a Morse oscillator whose exponent is from DFT's forces at ±0.06 Å, with one exponent for all of a carbon's H. It's rough for hydrogen-bonded groups."}, "known_errors": ["Against 31 measured bands of groups on semiconductors, r²SCAN+rVV10's wavenumbers (with anharmonicity for stretches of H, and otherwise harmonic) are a median 0.6% off, or 12 cm⁻¹, with 12 too high. 30 are within 6%, and the worst is 7% off. Of 23 differences of 20 cm⁻¹ or more between like bands, 23 have the right sign, and their median error is 30%. That passed our marks, which were a median of 2.5%, nine in ten within 6%, four signs in five, and differences to 50%.", "Intensities weren't checked on surfaces. In 21 measured bands of 8 small gases, r²SCAN+rVV10's are a median 18% off, and lie between 0.7 and 1.6 times the measured ones, which are themselves unsure by 10 to 20%.", "On 10 structures, letting one more shell of atoms move moved the bands above 1200 cm⁻¹ by a median of under 0.1% (at most 0.9%), and moved or split the lower ones by a median 0.7% (at most 7.4%). The former's intensities of over 10 km/mol changed by a median of under 1% (at most 87%).", "On 10 structures, a cutoff of 800 eV with finer grids (or on a metal a finer k-mesh and semicore shells) moved the bands above 1200 cm⁻¹ by a median 0.4% (at most 0.9%), and moved or split the lower ones by a median 0.2% (at most 2.1%). The former's intensities of over 10 km/mol changed by a median 3% (at most 25%).", "Wavenumbers are unscaled, and are for this one structure at rest, with its periodic images moving in phase. Overtones, Fermi resonances, line widths, temperature, other conformers and sites, and coupling to groups that are held are all left out."], "before_the_step": {"moving_atoms": "Ge₂H₂", "modes_given": "6 of 12", "bands": [{"assignment": "Ge–H stretch of GeH on three Ge", "at": "Ge1 Ge5", "modes": 2, "harmonic_per_cm": {"r²SCAN+rVV10": 2032, "rev-vdW-DF2": 1937, "PBEsol": 1971}, "range_per_cm": [2020, 2042], "with_anharmonicity_per_cm": 1951, "harmonic_with_D_per_cm": 1447, "bond_Å": {"r²SCAN+rVV10": 1.547, "rev-vdW-DF2": 1.563, "PBEsol": 1.555}, "force_constant_eV_per_Å2": 14.5}, {"assignment": "bend of GeH on three Ge", "at": "Ge1 Ge5", "modes": 4, "harmonic_per_cm": {"r²SCAN+rVV10": 576, "rev-vdW-DF2": 542, "PBEsol": 543}, "range_per_cm": [569, 580], "harmonic_with_D_per_cm": 411}], "agreement": "rev-vdW-DF2's wavenumbers lie a mean 5.3% below r²SCAN+rVV10's. PBEsol's wavenumbers lie a mean 4.4% below r²SCAN+rVV10's.", "positions_Å": "Ge1 0.00 -0.01 13.97; Ge5 5.95 4.33 13.97; H73 0.01 0.90 15.22; H76 6.07 3.37 15.19"}, "after_the_step": {"moving_atoms": "Ge₄Si₂H₈", "modes_given": "24 of 42", "bands": [{"assignment": "antisymmetric Si–H stretch of SiH₃ on Si", "at": "Si83", "modes": 1, "harmonic_per_cm": {"r²SCAN+rVV10": 2227, "rev-vdW-DF2": 2158, "PBEsol": 2157}, "with_anharmonicity_per_cm": 2150, "harmonic_with_D_per_cm": 1610, "normal_intensity_km_per_mol": {"r²SCAN+rVV10": 1.7, "rev-vdW-DF2": 1.3, "PBEsol": 0.4}, "bond_Å": {"r²SCAN+rVV10": 1.483, "rev-vdW-DF2": 1.494, "PBEsol": 1.498}, "force_constant_eV_per_Å2": 16.8}, {"assignment": "Si–H stretch of SiH₃ on Si", "at": "Si83", "modes": 2, "harmonic_per_cm": {"r²SCAN+rVV10": 2198, "rev-vdW-DF2": 2129, "PBEsol": 2126}, "range_per_cm": [2195, 2217], "with_anharmonicity_per_cm": 2120, "harmonic_with_D_per_cm": 1574, "normal_intensity_km_per_mol": {"r²SCAN+rVV10": 65, "rev-vdW-DF2": 66, "PBEsol": 57}, "bond_Å": {"r²SCAN+rVV10": 1.485, "rev-vdW-DF2": 1.497, "PBEsol": 1.501}, "force_constant_eV_per_Å2": 16.6}, {"assignment": "Si–H stretch of SiH₂ on Ge and Si", "at": "Si84", "modes": 2, "harmonic_per_cm": {"r²SCAN+rVV10": 2166, "rev-vdW-DF2": 2092, "PBEsol": 2098}, "range_per_cm": [2162, 2185], "with_anharmonicity_per_cm": 2087, "harmonic_with_D_per_cm": 1554, "normal_intensity_km_per_mol": {"r²SCAN+rVV10": 8.1, "rev-vdW-DF2": 8.3, "PBEsol": 6.1}, "bond_Å": {"r²SCAN+rVV10": 1.491, "rev-vdW-DF2": 1.503, "PBEsol": 1.506}, "force_constant_eV_per_Å2": 16.1}, {"assignment": "Ge–H stretch of GeH on three Ge", "at": "Ge1 Ge5 Ge8", "modes": 3, "harmonic_per_cm": {"r²SCAN+rVV10": 2058, "rev-vdW-DF2": 1966, "PBEsol": 1980}, "range_per_cm": [2040, 2067], "with_anharmonicity_per_cm": 1978, "harmonic_with_D_per_cm": 1465, "bond_Å": {"r²SCAN+rVV10": 1.543, "rev-vdW-DF2": 1.558, "PBEsol": 1.553}, "force_constant_eV_per_Å2": 14.7}, {"assignment": "antisymmetric deformation of SiH₃ on Si", "at": "Si83", "modes": 2, "harmonic_per_cm": {"r²SCAN+rVV10": 938, "rev-vdW-DF2": 904, "PBEsol": 879}, "range_per_cm": [938, 951], "harmonic_with_D_per_cm": 673}, {"assignment": "scissor of SiH₂ on Ge and Si", "at": "Si84", "modes": 1, "harmonic_per_cm": {"r²SCAN+rVV10": 907, "rev-vdW-DF2": 877, "PBEsol": 855}, "harmonic_with_D_per_cm": 661}, {"assignment": "umbrella of SiH₃ on Si", "at": "Si83", "modes": 1, "harmonic_per_cm": {"r²SCAN+rVV10": 863, "rev-vdW-DF2": 834, "PBEsol": 808}, "harmonic_with_D_per_cm": 637}, {"assignment": "wag of SiH₂ on Ge and Si", "at": "Si84", "modes": 1, "harmonic_per_cm": {"r²SCAN+rVV10": 717, "rev-vdW-DF2": 689, "PBEsol": 666}, "harmonic_with_D_per_cm": 545}, {"assignment": "twist of SiH₂ on Ge and Si", "at": "Si84", "share_percent": 74, "mixed_with": "rock of SiH₃ on Si (22%)", "modes": 1, "harmonic_per_cm": {"r²SCAN+rVV10": 700, "rev-vdW-DF2": 670, "PBEsol": 657}, "harmonic_with_D_per_cm": 508, "normal_intensity_km_per_mol": {"r²SCAN+rVV10": 0.9, "rev-vdW-DF2": 1.1, "PBEsol": 1.2}}, {"assignment": "bend of GeH on three Ge", "at": "Ge1 Ge5 Ge8", "modes": 6, "harmonic_per_cm": {"r²SCAN+rVV10": 570, "rev-vdW-DF2": 539, "PBEsol": 539}, "range_per_cm": [554, 601], "harmonic_with_D_per_cm": 406}, {"assignment": "rock of SiH₃ on Si", "at": "Si83", "share_percent": 66, "modes": 2, "harmonic_per_cm": {"r²SCAN+rVV10": 497, "rev-vdW-DF2": 474, "PBEsol": 463}, "range_per_cm": [497, 511], "harmonic_with_D_per_cm": 370}, {"assignment": "Si–Si stretch of SiH₃ on Si", "at": "Si83", "share_percent": 69, "mixed_with": "Ge–Si stretch of SiH₂ on Ge and Si (22%)", "modes": 1, "harmonic_per_cm": {"r²SCAN+rVV10": 451, "rev-vdW-DF2": 432, "PBEsol": 434}, "harmonic_with_D_per_cm": 425, "normal_intensity_km_per_mol": {"r²SCAN+rVV10": 1.2, "rev-vdW-DF2": 1.4, "PBEsol": 3.3}, "bond_Å": {"r²SCAN+rVV10": 2.338, "rev-vdW-DF2": 2.351, "PBEsol": 2.341}, "force_constant_eV_per_Å2": 9.5}, {"assignment": "rock of SiH₂ on Ge and Si", "at": "Si84", "share_percent": 69, "mixed_with": "rock of SiH₃ on Si (27%)", "coupling_percent": 4, "modes": 1, "harmonic_per_cm": {"r²SCAN+rVV10": 323, "rev-vdW-DF2": 307, "PBEsol": 299}, "harmonic_with_D_per_cm": 240, "normal_intensity_km_per_mol": {"r²SCAN+rVV10": 0.4, "rev-vdW-DF2": 0.6, "PBEsol": 0.6}}], "agreement": "rev-vdW-DF2's wavenumbers lie a mean 4.0% below r²SCAN+rVV10's, and it agrees on the order of 19 of 19 pairs of bands 20 to 200 cm⁻¹ apart. PBEsol's wavenumbers lie a mean 5.3% below r²SCAN+rVV10's, and it agrees on the order of 19 of 19 pairs of bands 20 to 200 cm⁻¹ apart.", "positions_Å": "Ge1 -0.02 -0.02 13.92; Ge4 2.00 4.22 14.03; Ge5 5.99 4.26 13.96; Ge8 3.99 5.65 13.94; H73 -0.07 0.94 15.13; H76 6.01 3.36 15.20; Si83 1.31 1.65 17.40; Si84 2.32 3.45 16.28; H85 4.00 6.54 15.20; H86 1.95 4.67 17.05; H87 3.79 3.27 16.44; H88 1.72 0.33 16.86; H89 1.80 1.76 18.80; H90 -0.17 1.75 17.41"}, "difference_spectrum": {"about": "r²SCAN+rVV10's harmonic spectrum of the moving groups alone, after the step less before, for a field along the normal, with Gaussian lines 20 cm⁻¹ wide at half height. These are its largest peaks above 1020 cm⁻¹ that come from the bands given, each as the km/mol of one line of the same height. A band that only shifts makes a loss beside a gain, though one of the two can be too low or too weak to be listed. Gases aren't included. Nor are any groups that were held, whose intensities can change by as much or more, as an adsorbate screens or turns them.", "peaks": [{"per_cm": 2195, "gain": 58, "mostly": "Si–H stretch of SiH₃ on Si"}, {"per_cm": 2163, "gain": 7.0, "mostly": "Si–H stretch of SiH₂ on Ge and Si"}, {"per_cm": 2065, "mostly": "Ge–H stretch of GeH on three Ge"}, {"per_cm": 2021, "mostly": "Ge–H stretch of GeH on three Ge"}], "held_groups": "By PBEsol's forces in fields of ±0.1 V/Å, and with each bond as a local mode, the held bonds' stretches' summed normal intensity goes from 116 to 89 km/mol for 8 Ge–H."}, "run_times": ["r²SCAN+rVV10 relaxation in VASP, after a rough warm-up in PBEsol, 2 runs (82 to 90 atoms): 1,004 to 1,309 s each on 32 vCPUs (AMD EPYC).", "r²SCAN+rVV10 force constants and dipole derivatives by finite differences in VASP, after a rough warm-up in PBEsol, 5 runs (82 to 90 atoms): 6,050 to 15,703 s each on 32 vCPUs (AMD EPYC, Intel Xeon).", "r²SCAN+rVV10 forces in two fields along the normal in VASP, after a rough warm-up in PBEsol, 2 runs (82 to 90 atoms): 595 to 759 s each on 32 vCPUs (AMD EPYC, Intel Xeon).", "rev-vdW-DF2 relaxation in VASP, after a rough warm-up in PBEsol, 2 runs (82 to 90 atoms): 1,626 to 1,655 s each on 16 vCPUs (AMD EPYC).", "rev-vdW-DF2 force constants and dipole derivatives by finite differences in VASP, after a rough warm-up in PBEsol, 3 runs (82 to 90 atoms): 6,092 to 9,636 s each on 16 vCPUs (AMD EPYC, Intel Xeon).", "rev-vdW-DF2 forces in two fields along the normal in VASP, after a rough warm-up in PBEsol, 2 runs (82 to 90 atoms): 838 to 1,098 s each on 16 vCPUs (AMD EPYC).", "PBEsol relaxation in VASP, after a rough warm-up in PBEsol, 2 runs (82 to 90 atoms): 607 to 909 s each on 16 vCPUs (AMD EPYC).", "PBEsol force constants and dipole derivatives by finite differences in VASP, after a rough warm-up in PBEsol, 3 runs (82 to 90 atoms): 3,528 to 5,651 s each on 16 vCPUs (AMD EPYC, Intel Xeon).", "PBEsol Born charges by perturbation theory in VASP, after a rough warm-up in PBEsol, 2 runs (82 to 90 atoms): 2,385 to 3,003 s each on 16 vCPUs (AMD EPYC).", "PBEsol forces in two fields along the normal in VASP, after a rough warm-up in PBEsol, 2 runs (82 to 90 atoms): 352 to 417 s each on 16 vCPUs (AMD EPYC)."]}